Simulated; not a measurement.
{"formula": "AgNiPtO4", "space_group": "Imma", "property": "magnetic ordering temperature, exchange couplings and magnons", "method": {"name": "r²SCAN linear response, with a classical Monte Carlo", "program": "The DFT code and UppASD 6.0.2"}, "notes": ["The spins are turned slightly, with all the electrons free to relax, and the energy is mapped on E = −Σ J e·e over pairs of unit vectors, so a positive J favours parallel spins.", "The response leaves out the U with which the crystal was relaxed.", "The Curie–Weiss temperature is much rougher than an ordering temperature, and can have the wrong sign where couplings compete.", "A coupling's neighbours are the number of such pairs that an atom of its first site has, on average.", "The values leave out spin–orbit coupling.", "The remaining notes are on the crystal's structure and ground state.", "r²SCAN+U can choose the wrong magnetic order, or give one to a crystal that really has none."], "caution": "Some of these results are doubtful; see the notes after them.", "values": {"curie_temperature_K": 82, "mean_field_temperature_K": 102, "curie_weiss_temperature_K": 102, "model_keeps_the_order": true, "magnon_bandwidth_meV": 80, "spin_wave_stiffness_meV_Å2": 266, "exchange_stiffness_pJ_per_m": 1.3, "mean_spins_with_what_they_induce_μB": {"Ni": 1.0}, "chief_couplings": [{"pair": "Ni–Ni", "distance_Å": 2.96, "neighbours": 2, "J_meV": 4.54}, {"pair": "Ni–Ni", "distance_Å": 5.91, "neighbours": 2, "J_meV": 0.6}, {"pair": "Ni–Ni", "distance_Å": 6.22, "neighbours": 4, "J_meV": 2.14}, {"pair": "Ni–Ni", "distance_Å": 6.22, "neighbours": 4, "J_meV": -0.09}, {"pair": "Ni–Ni", "distance_Å": 6.3, "neighbours": 2, "J_meV": 2.27}, {"pair": "Ni–Ni", "distance_Å": 6.96, "neighbours": 4, "J_meV": 0.48}, {"pair": "Ni–Ni", "distance_Å": 8.06, "neighbours": 8, "J_meV": 0.1}]}, "structure": {"cell": {"a": 5.911, "b": 6.299, "c": 8.957}, "sites": [["Ag", "4e", 0, 0.25, 0.6533], ["Ni", "4c", 0.25, 0.25, 0.25], ["Pt", "4a", 0, 0, 0], ["O", "8h", 0, 0.0465, 0.222], ["O", "8i", 0.2163, 0.25, 0.0129]], "relaxed_in": "r²SCAN+U (U = 2.4 eV on Ni)", "starting_structure": "a calculated one from the Alexandria database"}, "ground_state": {"method": "r²SCAN+U", "program": "dft", "energy_above_hull_meV_per_atom": 24, "magnetic_order": "ferromagnetic"}, "notes_on_the_results": {"notes": ["An oxide or a halide without a gap is often a false metal, whose couplings can be far from the real crystal's.", "In this calculation it is a metal.", "All of one atom's couplings add up to: Ni +26.4 meV. The model fades them out between 12 and 24 Å, and each sum is of the faded ones, though the chief couplings are given whole.", "In the model this order is stable against every small turn, so no spiral, canting or other order lies lower.", "Moments this small change their size as they turn, which the model leaves out, so the temperatures may be wrong by a factor of two or more.", "The magnons are from linear spin-wave theory without anisotropy. Their stiffness is the geometric mean of three principal values that run from 160 to 380 meV Å². The higher magnons would be broadened by the electrons' spin flips. The model holds these small moments at a fixed size, so its magnons may be far off.", "The response is on a k-mesh of 600 points, with a smearing of 0.1 eV.", "A metal's distant couplings converge slowly. In our test on 142 metals of up to 16 atoms, by the force theorem, a k-mesh 1.5 times as fine, with the couplings faded out by 36 Å, changed the mean-field temperature by a median 1%. It changed those stiffnesses and magnon speeds that we would give as values by a median 3%, and one in ten by over 14%, and it reversed the order's stability against small turns in 9 of the metals.", "The remaining notes are on the crystal's structure and ground state.", "The crystal comes out as a metal with its U, which suits insulators: a U favours moments, and an order of charges or orbitals that would open a gap can be missed."]}, "run_times": {"this_property": ["r²SCAN single point (14 atoms, 5×5×5 k-mesh, spin-polarised, light settings): 58 s on 4 vCPUs (Intel Xeon).", "r²SCAN single point with exchange couplings (14 atoms, 600 k-points, spin-polarised): 9.7 min on 16 vCPUs (Intel Xeon).", "UppASD, classical Heisenberg Monte Carlo temperature scan with the model's ground state and spin waves (2 spins and 686 couplings per cell, supercells of some thousands of spins): 3.8 min on 2 vCPUs (AMD EPYC).", "Together these used 2.8 vCPU-hours."]}}